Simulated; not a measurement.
{"formula": "Ni3B", "space_group": "P2_1/m", "property": "optical response and colour of a metal", "method": {"name": "r²SCAN", "program": "dft", "known_error": "In our tests on 21 metals, its reflectance near 633 nm missed the measured one by 4 percentage points in the median, but by 19 to 28 in copper, TiN and AuAl₂, and in an earlier test by 38 in VN."}, "notes": ["The spectrum is that of independent particles, without local fields or spin–orbit coupling. The free electrons' damping isn't calculated, but taken as 0.1 eV. The transitions between bands are smeared by 0.1 eV, and their lifetimes, which would smooth peaks and dips, are left out.", "A reflectance is a flat surface's at normal incidence, and the colour is that of its mirror reflection in daylight. They and ε are means over polarisations. The film is free-standing and has that mean ε, and the sunlight is AM1.5G. The sphere is far smaller than the wavelength, and a value for a range is a mean over photon energy.", "The lowest plasmon is taken as the first energy at which ε₁ rises through zero with an ε₂ under 2, or under 5 if that zero is sharp. The strongest peak of energy loss can lie far higher. Over 8 eV ε₁ often grazes zero, so the plasmon can be many eV wide, and another zero could have counted. Its energy hasn't been tested against measurement."], "structure": {"cell": {"a": 4.859, "b": 2.675, "c": 5.844, "beta": 101.23}, "sites": [["Ni", "2e", 0.0789, 0.25, 0.3372], ["Ni", "2e", 0.2591, 0.25, 0.9593], ["Ni", "2e", 0.5997, 0.25, 0.3611], ["B", "2e", 0.6815, 0.25, 0.7812]], "relaxed_in": "r²SCAN", "starting_structure": "a calculated one from the Alexandria database"}, "values": {"unscreened_plasma_energy_of_free_electrons_eV": 4.42, "least_unscreened_plasma_energy_over_polarisations_eV": 3.95, "polarisation_of_plasmon_and_onset": "in the direction in which the crystal conducts best", "lowest_plasmon_eV": 15.73, "interband_onset_eV": null, "reflectance_percent": {"450 nm": 46, "550 nm": 55, "633 nm": 64, "650 nm": 64}, "permittivity_at_633_nm": {"ε1": -9.2, "ε2": 16}, "interband_ε2": {"0.5 eV": 83, "0.75 eV": 54, "1 eV": 41, "1.25 eV": 33, "1.5 eV": 25, "2 eV": 15, "3 eV": 11, "5 eV": 6.8}, "plasmonic_quality_−ε1/ε2_at_633_nm": 0.58, "colour_CIELAB": {"L*": 80, "a*": 4, "b*": 10, "C*": 11}, "sunlight_absorbed_by_an_opaque_piece_percent": 36, "daylight_through_a_10_nm_film_percent": 32, "width_of_hyperbolic_range_eV": 0.0, "absorption_of_a_small_sphere_in_water_um2_per_um3": {"400 to 700 nm": 21, "700 to 1350 nm": 4.5}, "mean_interband_ε2_from_800_to_2500_nm": 44}, "ground_state": {"method": "r²SCAN", "program": "dft", "energy_above_hull_meV_per_atom": 87, "magnetic_order": "none"}, "notes_on_the_results": {"notes": ["The free electrons' plasma energy is 4.42 eV (4.7 along b, 4.6 at 24° from a and 4.0 at 13° from c). The plasmon is given for light polarised in the direction in which the crystal conducts best. That polarisation's ε₁ first rises through zero at 5.32 eV, but with an ε₂ of 5.0 that is too damped to count as a plasmon. The lowest zero that is sharp, or has little loss, is the plasmon at 15.73 eV.", "For light polarised in the direction in which the crystal conducts best, the ε₂ of the transitions between bands is already over 1 at 0.3 eV, the lowest energy that is looked at, so no onset is given. A clear window, in which it stays under 1 just above the plasmon, is looked for only where the plasmon lies under 5 eV.", "At 633 nm, depending on the polarisation, the reflectance runs from 61 to 66%, a contrast of 5 points.", "The absorption of a small sphere of it in water has no strong, clear peak between 0.5 and 5 eV, but rises to 60 μm² per μm³ by 5 eV. The sphere's plasmon needs ε₁ near −3.5 and a small ε₂.", "From 2.61 eV to 5.32 eV, ε₁ is negative for one polarisation and positive for another, and that is the widest of several such stretches. But to count as hyperbolic it has to be larger in size than ε₂ in both, and no such range is 0.05 eV wide. Within that stretch it comes nearest at 4.12 eV, where ε is −2.9 + 7.3i along b and 1.6 + 8.7i at 4° from a.", "The remaining notes are on the crystal's structure and ground state.", "The crystal lies 87 meV per atom above another structure of this formula, a measured one (COD 8102955) in space group Pnma."]}, "run_times": {"this_property": ["r²SCAN single point with independent-particle optics (8 atoms, 792 k-points, 396-point k-mesh for the optics, 116 bands, k·p interpolation between the k-points): 74 s on 4 vCPUs (AMD EPYC)."]}}